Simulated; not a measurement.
{"formula": "Bi2Mo3O12", "space_group": "P2_1/c", "property": "relaxed structure and ground state", "method": {"name": "BLYP", "program": "dft", "in_general": "The crystal is relaxed with density functional theory in a plane-wave PAW code, using BLYP, a GGA functional, with spin. DFT starts from a learned potential's guess (PET-MAD or PET-OMat) where that lies near the starting structure, and from the starting structure too where the guess goes far. A few collinear magnetic orders are tried wherever a moment survives, and the relaxation keeps the starting symmetry unless such an order lowers it. All this is at 0 K, for perfectly ordered crystals, without zero-point energy, spin–orbit coupling, a Hubbard U or long-range dispersion forces.", "caveats": ["Spin–orbit coupling, which is left out, may narrow this gap. In our tests on 266 insulators with bismuth, pooled over methods from PBE and r²SCAN to hybrids and G₀W₀, it took 0.45 eV off the gap in the median, and up to 1.7."]}, "structure": {"cell": {"a": 7.705, "b": 12.57, "c": 12.047, "beta": 108.02}, "sites": [["Bi", "4e", 0.1001, 0.1326, 0.4194], ["Bi", "4e", 0.2721, 0.6404, 0.7321], ["Mo", "4e", 0.0722, 0.6475, 0.409], ["Mo", "4e", 0.2331, 0.1118, 0.765], ["Mo", "4e", 0.4161, 0.6166, 0.0885], ["O", "4e", 0.0707, 0.199, 0.8085], ["O", "4e", 0.0541, 0.0738, 0.221], ["O", "4e", 0.0911, 0.235, 0.0628], ["O", "4e", 0.1672, 0.577, 0.5456], ["O", "4e", 0.1182, 0.0472, 0.6277], ["O", "4e", 0.2465, 0.6998, 0.1314], ["O", "4e", 0.2431, 0.7288, 0.3816], ["O", "4e", 0.2916, 0.541, 0.9646], ["O", "4e", 0.299, 0.0141, 0.8693], ["O", "4e", 0.4001, 0.1812, 0.4484], ["O", "4e", 0.4814, 0.0292, 0.2974], ["O", "4e", 0.4362, 0.1822, 0.758]], "relaxed_in": "BLYP", "starting_structure": "a calculated one from the Materials Project", "before_relaxation": {"space_group": "P2_1/c", "cell": {"a": 7.695, "b": 11.408, "c": 11.848, "beta": 114.31}, "sites": [["Bi", "4e", 0.093, 0.1293, 0.4224], ["Bi", "4e", 0.2611, 0.6328, 0.7582], ["Mo", "4e", 0.0477, 0.6154, 0.4189], ["Mo", "4e", 0.2594, 0.1318, 0.7952], ["Mo", "4e", 0.4239, 0.6484, 0.1069], ["O", "4e", 0.0471, 0.2075, 0.8012], ["O", "4e", 0.059, 0.0517, 0.2384], ["O", "4e", 0.1244, 0.2119, 0.0769], ["O", "4e", 0.1421, 0.5485, 0.5752], ["O", "4e", 0.1526, 0.0575, 0.6535], ["O", "4e", 0.22, 0.6961, 0.1464], ["O", "4e", 0.2328, 0.7074, 0.4279], ["O", "4e", 0.297, 0.5578, 0.9777], ["O", "4e", 0.3105, 0.0272, 0.9056], ["O", "4e", 0.3785, 0.2068, 0.4307], ["O", "4e", 0.4579, 0.0479, 0.2802], ["O", "4e", 0.4831, 0.1889, 0.7897]]}}, "values": {"volume_Å3_per_atom": 16.32, "density_g_per_cm3": 5.37, "formation_energy_eV_per_atom": -1.912, "band_gap_eV": 2.94, "least_direct_gap_eV": 3.0, "magnetic_order": "none"}, "notes_on_the_results": {"notes": ["Relaxed Bi₂Mo₃O₁₂: space group P2_1/c, 68 atoms in the primitive cell, 16.32 Å³ per atom, 5.37 g/cm³", "Neighbours: Bi1 has 8 O at 2.31 to 2.77 Å [BiO₈ triangular dodecahedron]. Bi2 has 7 O (6 at 2.27 to 2.64 and 1 at 3.03 Å) [1 more O at 3.15 Å]. Mo1, Mo2 and Mo3 have 4 O at 1.72 to 1.87 Å [MoO₄ tetrahedron, angles 104 to 119°]. O1 and O5 have 1 Mo at 1.81 to 1.86 Å and 2 Bi at 2.48 to 2.77 Å. O2, O3, O4, O7, O10 and O12 have 1 Mo at 1.78 to 1.82 Å and 1 Bi at 2.27 to 2.50 Å (Mo–O–Bi 125 to 139°). O6 has 1 Mo at 1.87 Å and 2 Bi at 2.32 and 2.69 Å. O8 has 1 Mo at 1.78 Å and 2 Bi at 2.59 and 3.03 Å. O9 has 1 Mo at 1.72 Å. O11 has 1 Mo at 1.75 Å and 1 Bi at 2.64 Å (Mo–O–Bi 146°). The shortest Bi–Mo distance is 3.72 Å.", "DFT ends in this structure both from the starting structure and from a learned potential's guess.", "Formation energy: −1.912 eV per atom, from rhombohedral Bi (space group R-3m), bcc Mo (space group Im-3m) and O₂ molecules.", "Magnetism: no moments survive from a start with parallel spins.", "Band gap (BLYP): 2.94 eV, indirect, from a point near k = (0.22, 0, −0.39) to the zone-boundary point k = (0.5, 0, 0). The least direct gap is 3.00 eV, at the zone-boundary point k = (0.5, 0, 0). Spin–orbit coupling, which is left out, may narrow this gap. In our tests on 266 insulators with bismuth, pooled over methods from PBE and r²SCAN to hybrids and G₀W₀, it took 0.45 eV off the gap in the median, and up to 1.7. Here k is in the reciprocal axes of the conventional cell."]}, "run_times": {"this_calculation": ["The learned potential PET-MAD, first guess at the structure, which DFT may not use (68 atoms): 33 s on 4 vCPUs (AMD EPYC).", "BLYP single point, 2 runs (68 atoms, 12 k-points, spin-polarised): 21 to 42 s each on 16 vCPUs (Intel Xeon).", "BLYP relaxation, 5 runs (68 atoms): from 11 s (6 k-points, 2 steps) to 90 s (12 k-points, 12 steps) on 16 vCPUs, summing to 4.6 min.", "BLYP single point with band energies, 2 runs (68 atoms, 12 k-points): 20 s (bands at 15 k-points) and 27 s (bands at 24 k-points) on 16 vCPUs (AMD EPYC).", "Together these used 1.7 vCPU-hours."]}}